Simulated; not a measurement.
{"formula": "SiO2", "space_group": "Fd-3m", "property": "elastic stiffness", "method": {"name": "r²SCAN, from the stresses under strains of about 1% with the atoms relaxed, at 0 K", "program": "dft", "known_error": "In our tests of r²SCAN on semiconductors and insulators without moments, the bulk modulus was typically 6% from the measured one (167 crystals), and the shear modulus 4%, mostly too high (57)."}, "notes": ["The constants are the independent ones, in Voigt's notation.", "The first three moduli are a polycrystal's, as Hill's means of Reuss's and Voigt's bounds, and they give the sound speeds and the Debye temperature. The hydrostatic bulk modulus is a single crystal's, in the limit of zero pressure. The minimum conductivity is Cahill's estimate of what vibrations alone would carry in the same solid fully disordered, at high temperature, and isn't the crystal's.", "An elastically stable crystal can still have unstable vibrations.", "The remaining notes are on the crystal's structure and ground state.", "The gap in r²SCAN is typically 20 to 30% too narrow, by our tests."], "caution": "The crystal's structure or ground state is in some doubt; see the notes after the results.", "values": {"bulk_modulus_GPa": 158, "shear_modulus_GPa": 57.7, "young_modulus_GPa": 154, "poisson_ratio": 0.34, "elastically_stable": true, "elastic_constants_GPa": {"C11": 199, "C12": 137, "C44": 86.6}, "density_g_per_cm3": 1.97, "hydrostatic_bulk_modulus_GPa": 158, "bulk_modulus_bounds_GPa": [158, 158], "shear_modulus_bounds_GPa": [50.9, 64.5], "universal_anisotropy_index": 1.3, "bulk_over_shear_modulus": 2.73, "young_moduli_along_x_y_z_GPa": [88.3, 88.3, 88.3], "linear_compressibilities_along_x_y_z_per_TPa": [2.12, 2.12, 2.12], "longitudinal_sound_speed_km_per_s": 10.9, "transverse_sound_speed_km_per_s": 5.41, "mean_sound_speed_km_per_s": 6.08, "debye_temperature_K": 705, "minimum_lattice_thermal_conductivity_W_per_m_K": 1.8}, "measured": ["Measured on SiO2 (hexagonal): Debye temperature 602 K (from elastic constants).", "Measured on SiO2 (quartz, P3121): Debye temperature 560 K (single crystal, low-temperature limit).", "Measured on SiO2 (amorphous): Debye temperature 491 K (298 K, from elastic constants, from room-temperature elastic data).", "Measured on SiO2 (amorphous): Poisson's ratio 0.17 (glass).", "Measured on SiO2 (amorphous, vitreous): Poisson's ratio 0.17 (298 K).", "Measured on SiO2 (amorphous, fused silica): Young's modulus 72 GPa (298 K).", "Measured on SiO2 (amorphous): Young's modulus 70 GPa (bulk).", "Measured on SiO2 (amorphous): Young's modulus 69 GPa (298 K).", "Measured on SiO2 (phase not stated): bulk modulus 37.8 GPa (298 K, crystalline, molar volume 22.69 cm3).", "Measured on SiO2 (P42/mnm): bulk modulus 294 GPa (polycrystal, synchrotron X-ray P-V-T).", "Measured on SiO2 (amorphous, fused quartz): bulk modulus 36.5 GPa.", "Measured: density 2.19 g/cm³ (β-cristobalite).", "Measured: density 2.2 g/cm³ (β-cristobalite, high-temperature form).", "Measured: density 2.22 g/cm³ (high (β) cristobalite, high-temperature polymorph).", "Measured on SiO2 (amorphous): longitudinal speed of sound 5.95 km/s.", "Measured on SiO2 (amorphous, fused quartz): longitudinal speed of sound 5.96 km/s.", "Measured on SiO2 (amorphous): longitudinal speed of sound 5.97 km/s (fused silica).", "Measured on SiO2 (C2/c): mean speed of sound 5.042 km/s (measured elastic constants).", "Measured on SiO2 (amorphous, vitreous): shear modulus 31 GPa (298 K).", "Measured on SiO2 (amorphous, glass): shear modulus 31 GPa.", "Measured on SiO2 (amorphous, fused quartz): shear modulus 31 GPa (293 K).", "Measured on SiO2 (amorphous, fused quartz): transverse speed of sound 3764 m/s.", "Measured on SiO2 (amorphous): transverse speed of sound 3.77 km/s.", "Measured on SiO2 (amorphous): transverse speed of sound 3764 m/s (293 K)."], "structure": {"origin_choice": 2, "cell": {"a": 7.401}, "sites": [["Si", "8a", 0.125, 0.125, 0.125], ["O", "16c", 0, 0, 0]], "relaxed_in": "r²SCAN", "starting_structure": "a calculated one from the Materials Project"}, "ground_state": {"method": "r²SCAN", "program": "dft", "energy_above_hull_meV_per_atom": 25, "magnetic_order": "none"}, "notes_on_the_results": {"notes": ["The remaining notes are on the crystal's structure and ground state.", "The crystal lies 25 meV per atom above another structure of this formula, a measured one (COD 9005017) in space group P3_221."]}, "run_times": {"this_property": ["r²SCAN relaxation in a fixed cell for the elastic constants, 2 runs (6 atoms, 6×6×6 k-mesh, 3 steps): 7 to 8 s each on 4 vCPUs (AMD EPYC)."]}}